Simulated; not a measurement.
{"material": "amorphous Si₁O₁.₄₅N₀.₃₆ on Si₃Ge", "family": "amorphous insulators on silicon, germanium and other cubic channels", "design": {"channel": "Si3Ge", "host": "Si", "guest": "Si", "share": 0.2, "nitrogen": 0.2}, "what": "one periodic stack of amorphous Si₁O₁.₄₅N₀.₃₆ and Si₃Ge(001), with two interfaces", "formula": "Ge24N20O82Si112", "method": "A stack is periodic, with two abrupt interfaces on Si₃Ge(001), and has no native oxide, interlayer, hydrogen or fixed charge. The insulator has just enough extra anions to take the electrons of the faces' cut bonds. The channel is an unstrained, ordered cell of eight atoms, and not a random alloy. The insulator was melted and quenched between the faces by the learned potential PET-MAD, with every mass set to 25 u, under restraints that keep the channel whole, its back bonds free of anions, the anions apart and the film unpolarised. Then r²SCAN relaxed it for up to about eight steps at one k-point, with the channel's inner planes held, and lined up the two sides by the potentials at their atoms. The insulator's edges are medians over 6 cells of the glass alone, which PET-MAD quenched and r²SCAN relaxed. They are from PBE0 with 1/ε∞ of exact exchange, in one snapshot of PET-MAD's zero-point and 300 K vibrations. The channel's edges are HSE06's at r²SCAN's lattice, with the valence edge raised as spin–orbit coupling raises r²SCAN's. The code is our DFT code, but for the channel's lattice and spin–orbit shift and the glass's ε∞, which are VASP's.", "check_against_measurements": {"summary": "This method failed its check, against internal photoemission from one group on 12 channels and photoemission from seven groups on silicon. Between channels, a change in the insulator's conduction edge over the channel's valence edge was 0.68 eV off (root mean square), where 0.5 was allowed and predicting no change gives 0.70. A change of insulator was 0.69 eV off for electrons, against 0.64, and 0.87 for holes, against 0.92. Without silica, both were about twice as far off as predicting no change. Against internal photoemission, the conduction edges of insulators other than silica lay 0.5 eV too low on silicon, on average, and 0.5 eV too high on germanium. Barriers for holes were 0.7 eV too high on average, and Al₂O₃'s and HfO₂'s on silicon 0.9 to 2.3 eV too high. Nine of the alloy channels weren't compared, SiGe among them. The channel's gap, which the barrier for electrons subtracts, is unchecked, as are the density, the permittivity and the bonds.", "properties": {}}, "caveats": ["The potential feels no long-range field, and it sets where the ions near the interface end up, and so the interface's dipole. Melting eight pairs again in r²SCAN moved their mean barriers by up to 0.7 eV, and the standard errors leave that out.", "A stack has a gap if r²SCAN gives it over 0.3 eV at its one k-point. The others are averaged in, and the mean is unsound if they are the majority.", "By our own rule, a cell is partly crystallised if its cations' strongest Bragg peak is over half a perfect crystal's. Glassy ones have 0.15 to 0.4 of it, and some lie between.", "The hybrid's gaps of these glasses can miss those of real films by about 2 eV either way. Silica's is 9.9 eV against a measured 8.9 (Afanas'ev and Stesmans, 2000)."], "against_photoemission": "This very pair wasn't compared. In the check's SiO₂ on Si, the insulator's conduction edge over the channel's valence edge is 0.11 eV below the median of 3 series of measurements (whose values span 0.2 eV), and the barrier for holes is 1.13 eV above the median of 5 series of measurements (whose values span 0.5 eV). Nitrogen moves the valence edge, and this design may miss by another amount.", "this_stack": {"electron_barrier_ev": 2.867, "hole_barrier_ev": 3.611, "r2scan_gap_at_one_k_point_ev": 1.175}, "mean_of_all_stacks": {"electron_barrier_ev": 3.09, "hole_barrier_ev": 3.392, "percent_with_a_gap": 80.0}, "partly_crystallised": false, "strongest_bragg_peak_of_the_cations": 0.179, "mean_atom_of_the_channel_faces": {"bonds_to_insulator_anions": 2.0, "bonds_to_insulator_cations": 0.062, "bonds_along_the_face": 0.0, "share_with_under_four_bonds": 0.0}, "largest_force_left_ev_angstrom": 0.067, "quench_ps": 13.8, "structure_from_learned_potential": {"lattice_angstrom": [[10.99, 0.0, 0.0], [0.0, 10.99, 0.0], [0.0, 0.0, 31.894]], "sites_fractional": [["Si", 0.0044, 0.9982, 0.421], ["Si", 0.2063, 0.1963, 0.4364], ["Si", 0.9824, 0.495, 0.4288], ["Si", 0.3168, 0.7645, 0.4379], ["Si", 0.4802, 0.9929, 0.4218], ["Si", 0.7883, 0.274, 0.4357], ["Si", 0.509, 0.5133, 0.4347], ["Si", 0.8029, 0.7966, 0.4315], ["Ge", 0.1292, 0.369, 0.3937], ["Si", 0.3573, 0.1262, 0.3853], ["Ge", 0.1412, 0.8556, 0.3923], ["Si", 0.3935, 0.6293, 0.3876], ["Ge", 0.6301, 0.3725, 0.3937], ["Si", 0.8805, 0.1364, 0.386], ["Ge", 0.6363, 0.8779, 0.3893], ["Si", 0.8773, 0.6346, 0.3868], ["Si", 0.0054, 0.2575, 0.3442], ["Ge", 0.2451, 0.9928, 0.3432], ["Si", 0.0062, 0.7493, 0.3446], ["Ge", 0.2535, 0.5018, 0.3476], ["Si", 0.4978, 0.2509, 0.3468], ["Ge", 0.7531, 0.0079, 0.344], ["Si", 0.5097, 0.7546, 0.3442], ["Ge", 0.7482, 0.5025, 0.3457], ["Si", 0.1236, 0.1264, 0.3015], ["Si", 0.3764, 0.3736, 0.3015], ["Si", 0.1236, 0.6264, 0.3015], ["Si", 0.3764, 0.8736, 0.3015], ["Si", 0.6236, 0.1264, 0.3015], ["Si", 0.8764, 0.3736, 0.3015], ["Si", 0.6236, 0.6264, 0.3015], ["Si", 0.8764, 0.8736, 0.3015], ["Si", 0.9986, 0.0014, 0.2594], ["Si", 0.2514, 0.2486, 0.2594], ["Si", 0.9986, 0.5014, 0.2594], ["Si", 0.2514, 0.7486, 0.2594], ["Si", 0.4986, 0.0014, 0.2594], ["Si", 0.7514, 0.2486, 0.2594], ["Si", 0.4986, 0.5014, 0.2594], ["Si", 0.7514, 0.7486, 0.2594], ["Ge", 0.1236, 0.3736, 0.2163], ["Si", 0.3764, 0.1264, 0.2163], ["Ge", 0.1236, 0.8736, 0.2163], ["Si", 0.3764, 0.6264, 0.2163], ["Ge", 0.6236, 0.3736, 0.2163], ["Si", 0.8764, 0.1264, 0.2163], ["Ge", 0.6236, 0.8736, 0.2163], ["Si", 0.8764, 0.6264, 0.2163], ["Si", 0.9986, 0.2486, 0.1723], ["Ge", 0.2514, 0.0014, 0.1723], ["Si", 0.9986, 0.7486, 0.1723], ["Ge", 0.2514, 0.5014, 0.1723], ["Si", 0.4986, 0.2486, 0.1723], ["Ge", 0.7514, 0.0014, 0.1723], ["Si", 0.4986, 0.7486, 0.1723], ["Ge", 0.7514, 0.5014, 0.1723], ["Si", 0.1236, 0.1264, 0.1292], ["Si", 0.3764, 0.3736, 0.1292], ["Si", 0.1236, 0.6264, 0.1292], ["Si", 0.3764, 0.8736, 0.1292], ["Si", 0.6236, 0.1264, 0.1292], ["Si", 0.8764, 0.3736, 0.1292], ["Si", 0.6236, 0.6264, 0.1292], ["Si", 0.8764, 0.8736, 0.1292], ["Si", 0.9967, 0.9999, 0.0818], ["Si", 0.242, 0.2519, 0.0863], ["Si", 0.9976, 0.504, 0.0825], ["Si", 0.2559, 0.7422, 0.0884], ["Si", 0.5035, 0.9952, 0.0903], ["Si", 0.7631, 0.2379, 0.0871], ["Si", 0.5043, 0.4986, 0.0917], ["Si", 0.7564, 0.7494, 0.0839], ["Ge", 0.1183, 0.3716, 0.0361], ["Si", 0.3755, 0.1188, 0.0523], ["Ge", 0.1274, 0.8565, 0.0437], ["Si", 0.3908, 0.6207, 0.0485], ["Ge", 0.6241, 0.3642, 0.0535], ["Si", 0.8723, 0.1265, 0.0328], ["Ge", 0.6244, 0.8773, 0.0437], ["Si", 0.876, 0.6301, 0.035], ["Si", 0.9571, 0.291, 0.9882], ["Ge", 0.2808, 0.9749, 0.0075], ["Si", 0.0383, 0.7246, 0.9917], ["Ge", 0.3098, 0.4586, 0.0054], ["Si", 0.4993, 0.2398, 0.0126], ["Ge", 0.6949, 0.0304, 0.9925], ["Si", 0.486, 0.764, 0.0026], ["Ge", 0.7272, 0.4825, 0.0023], ["O", 0.7318, 0.5937, 0.6948], ["O", 0.0227, 0.6909, 0.7613], ["O", 0.7866, 0.2453, 0.7976], ["N", 0.2706, 0.2305, 0.4824], ["Si", 0.4246, 0.6829, 0.6185], ["Si", 0.968, 0.8239, 0.9101], ["Si", 0.6056, 0.1524, 0.4938], ["O", 0.9186, 0.8565, 0.7238], ["O", 0.6933, 0.4415, 0.6339], ["O", 0.1917, 0.1171, 0.8194], ["O", 0.6705, 0.4199, 0.8252], ["Si", 0.4819, 0.0529, 0.7941], ["O", 0.6946, 0.3808, 0.7373], ["Si", 0.9011, 0.1546, 0.7912], ["O", 0.5421, 0.2513, 0.6795], ["O", 0.4087, 0.4361, 0.4638], ["O", 0.1309, 0.0924, 0.8966], ["N", 0.0824, 0.51, 0.8089], ["O", 0.9014, 0.9057, 0.4428], ["O", 0.9536, 0.0929, 0.834], ["O", 0.8441, 0.047, 0.7626], ["O", 0.2718, 0.7466, 0.9176], ["Si", 0.3409, 0.4161, 0.7698], ["O", 0.2758, 0.824, 0.5423], ["O", 0.6165, 0.0551, 0.5303], ["O", 0.0812, 0.0416, 0.675], ["O", 0.0056, 0.2793, 0.9396], ["Si", 0.5537, 0.9669, 0.7091], ["N", 0.2332, 0.5351, 0.8819], ["O", 0.6013, 0.0269, 0.666], ["N", 0.886, 0.3848, 0.4556], ["O", 0.6299, 0.7092, 0.5434], ["O", 0.1252, 0.4252, 0.6078], ["O", 0.8751, 0.9285, 0.8943], ["N", 0.11, 0.9209, 0.7765], ["Si", 0.8075, 0.3525, 0.6448], ["O", 0.5153, 0.2655, 0.5081], ["O", 0.733, 0.2105, 0.4786], ["N", 0.1713, 0.8251, 0.6961], ["Si", 0.4996, 0.5655, 0.9426], ["O", 0.2269, 0.3387, 0.7872], ["Si", 0.3813, 0.6985, 0.7975], ["Si", 0.9694, 0.3426, 0.8946], ["Si", 0.5112, 0.2357, 0.7285], ["O", 0.4356, 0.8797, 0.7007], ["O", 0.9787, 0.4765, 0.543], ["Si", 0.7971, 0.4813, 0.7191], ["O", 0.5927, 0.2926, 0.8897], ["Si", 0.3016, 0.6811, 0.5326], ["Si", 0.9452, 0.7359, 0.5976], ["O", 0.3945, 0.8897, 0.4448], ["Si", 0.9589, 0.5919, 0.7914], ["O", 0.0094, 0.8301, 0.6306], ["O", 0.1496, 0.2716, 0.6745], ["O", 0.7604, 0.5263, 0.5144], ["Si", 0.0841, 0.1409, 0.8521], ["Si", 0.8666, 0.5848, 0.8822], ["Si", 0.9904, 0.4641, 0.5956], ["O", 0.4873, 0.16, 0.8284], ["Si", 0.6313, 0.5567, 0.6586], ["Si", 0.3773, 0.4907, 0.8651], ["O", 0.1169, 0.623, 0.9631], ["N", 0.9893, 0.7397, 0.548], ["O", 0.591, 0.1578, 0.9846], ["O", 0.4022, 0.3291, 0.9899], ["O", 0.8798, 0.7038, 0.9115], ["Si", 0.2709, 0.0588, 0.91], ["O", 0.345, 0.7215, 0.7494], ["O", 0.7637, 0.8222, 0.7918], ["Si", 0.7028, 0.3809, 0.8738], ["Si", 0.2344, 0.6091, 0.9304], ["N", 0.3999, 0.0354, 0.5783], ["O", 0.0815, 0.8194, 0.8786], ["O", 0.5959, 0.156, 0.6014], ["O", 0.7601, 0.7462, 0.4768], ["N", 0.4589, 0.3319, 0.7605], ["Si", 0.0917, 0.35, 0.806], ["O", 0.9721, 0.4903, 0.8968], ["O", 0.6696, 0.8209, 0.8684], ["O", 0.8286, 0.3062, 0.8822], ["O", 0.222, 0.1209, 0.739], ["N", 0.2046, 0.9667, 0.6117], ["O", 0.3826, 0.3478, 0.8609], ["O", 0.2489, 0.0395, 0.9589], ["Si", 0.0466, 0.6272, 0.5228], ["Si", 0.5558, 0.033, 0.5762], ["Si", 0.6599, 0.7631, 0.5904], ["O", 0.8884, 0.6332, 0.8348], ["Si", 0.7333, 0.903, 0.9036], ["O", 0.7994, 0.7599, 0.6032], ["N", 0.3529, 0.5372, 0.81], ["Si", 0.1874, 0.1352, 0.6909], ["O", 0.7375, 0.5182, 0.8913], ["O", 0.8421, 0.3823, 0.9816], ["O", 0.3009, 0.9432, 0.8792], ["Si", 0.2015, 0.5841, 0.8319], ["N", 0.5803, 0.667, 0.6246], ["O", 0.5221, 0.735, 0.8084], ["O", 0.3014, 0.491, 0.7274], ["N", 0.347, 0.6584, 0.665], ["N", 0.5259, 0.0893, 0.7432], ["Si", 0.3699, 0.5139, 0.6834], ["O", 0.2533, 0.2311, 0.5998], ["O", 0.8793, 0.4091, 0.685], ["O", 0.0974, 0.0948, 0.4458], ["N", 0.3483, 0.5373, 0.9559], ["O", 0.3547, 0.9818, 0.7888], ["Si", 0.2125, 0.0261, 0.7793], ["O", 0.004, 0.8363, 0.9591], ["Si", 0.3222, 0.7778, 0.702], ["O", 0.3329, 0.6897, 0.4822], ["O", 0.5848, 0.9621, 0.8113], ["O", 0.384, 0.6268, 0.5714], ["Si", 0.8042, 0.9072, 0.7506], ["O", 0.517, 0.5045, 0.685], ["Si", 0.6807, 0.6467, 0.5016], ["O", 0.534, 0.7023, 0.9587], ["O", 0.5427, 0.0871, 0.4546], ["O", 0.6155, 0.9042, 0.5898], ["Si", 0.7505, 0.3827, 0.785], ["O", 0.5782, 0.5989, 0.469], ["O", 0.4891, 0.553, 0.8907], ["Si", 0.2127, 0.3355, 0.6336], ["O", 0.9596, 0.5933, 0.6159], ["O", 0.4005, 0.8242, 0.6123], ["Si", 0.8904, 0.4771, 0.4988], ["N", 0.6699, 0.9578, 0.9436], ["O", 0.3851, 0.863, 0.9897], ["Si", 0.6271, 0.1633, 0.6506], ["O", 0.6751, 0.8974, 0.7252], ["O", 0.0056, 0.258, 0.7766], ["O", 0.6072, 0.4824, 0.9623], ["Si", 0.3152, 0.9032, 0.5823], ["N", 0.2594, 0.7339, 0.8302], ["N", 0.8566, 0.4953, 0.7682], ["Si", 0.4664, 0.232, 0.8714], ["Si", 0.2971, 0.0964, 0.6142], ["Si", 0.0605, 0.8274, 0.7409], ["O", 0.1866, 0.5904, 0.5313], ["O", 0.3845, 0.1515, 0.9032], ["Si", 0.2304, 0.816, 0.8749], ["N", 0.0672, 0.2962, 0.8562], ["O", 0.8986, 0.3538, 0.6054], ["O", 0.3173, 0.1111, 0.665], ["N", 0.9925, 0.5774, 0.4756], ["Si", 0.3927, 0.3068, 0.4853], ["Si", 0.6365, 0.8284, 0.8182], ["O", 0.7642, 0.2152, 0.6544], ["O", 0.3277, 0.4156, 0.6484], ["Si", 0.1155, 0.9098, 0.6526]]}, "structure_after_r2scan": {"lattice_angstrom": [[10.99, 0.0, 0.0], [0.0, 10.99, 0.0], [0.0, 0.0, 31.894]], "sites_fractional": [["Si", 0.0009, 0.9982, 0.4213], ["Si", 0.2042, 0.1937, 0.436], ["Si", 0.9773, 0.4957, 0.4293], ["Si", 0.3121, 0.7669, 0.4368], ["Si", 0.4774, 0.9917, 0.4214], ["Si", 0.7838, 0.2722, 0.4358], ["Si", 0.503, 0.515, 0.4332], ["Si", 0.7985, 0.7965, 0.4312], ["Ge", 0.1254, 0.3688, 0.395], ["Si", 0.3548, 0.1238, 0.385], ["Ge", 0.1373, 0.8559, 0.3927], ["Si", 0.3897, 0.6317, 0.3867], ["Ge", 0.6262, 0.3714, 0.3944], ["Si", 0.8789, 0.1369, 0.3861], ["Ge", 0.6339, 0.8785, 0.3892], ["Si", 0.8758, 0.6353, 0.3869], ["Si", 0.0042, 0.2572, 0.3442], ["Ge", 0.2435, 0.9908, 0.3428], ["Si", 0.0053, 0.7489, 0.3444], ["Ge", 0.2514, 0.5003, 0.3474], ["Si", 0.4958, 0.2497, 0.3468], ["Ge", 0.753, 0.0078, 0.3437], ["Si", 0.5091, 0.7547, 0.3437], ["Ge", 0.747, 0.5017, 0.3459], ["Si", 0.1236, 0.1264, 0.3015], ["Si", 0.3764, 0.3736, 0.3015], ["Si", 0.1236, 0.6264, 0.3015], ["Si", 0.3764, 0.8736, 0.3015], ["Si", 0.6236, 0.1264, 0.3015], ["Si", 0.8764, 0.3736, 0.3015], ["Si", 0.6236, 0.6264, 0.3015], ["Si", 0.8764, 0.8736, 0.3015], ["Si", 0.9986, 0.0014, 0.2594], ["Si", 0.2514, 0.2486, 0.2594], ["Si", 0.9986, 0.5014, 0.2594], ["Si", 0.2514, 0.7486, 0.2594], ["Si", 0.4986, 0.0014, 0.2594], ["Si", 0.7514, 0.2486, 0.2594], ["Si", 0.4986, 0.5014, 0.2594], ["Si", 0.7514, 0.7486, 0.2594], ["Ge", 0.1236, 0.3736, 0.2163], ["Si", 0.3764, 0.1264, 0.2163], ["Ge", 0.1236, 0.8736, 0.2163], ["Si", 0.3764, 0.6264, 0.2163], ["Ge", 0.6236, 0.3736, 0.2163], ["Si", 0.8764, 0.1264, 0.2163], ["Ge", 0.6236, 0.8736, 0.2163], ["Si", 0.8764, 0.6264, 0.2163], ["Si", 0.9986, 0.2486, 0.1723], ["Ge", 0.2514, 0.0014, 0.1723], ["Si", 0.9986, 0.7486, 0.1723], ["Ge", 0.2514, 0.5014, 0.1723], ["Si", 0.4986, 0.2486, 0.1723], ["Ge", 0.7514, 0.0014, 0.1723], ["Si", 0.4986, 0.7486, 0.1723], ["Ge", 0.7514, 0.5014, 0.1723], ["Si", 0.1236, 0.1264, 0.1292], ["Si", 0.3764, 0.3736, 0.1292], ["Si", 0.1236, 0.6264, 0.1292], ["Si", 0.3764, 0.8736, 0.1292], ["Si", 0.6236, 0.1264, 0.1292], ["Si", 0.8764, 0.3736, 0.1292], ["Si", 0.6236, 0.6264, 0.1292], ["Si", 0.8764, 0.8736, 0.1292], ["Si", 0.9944, 0.0008, 0.0818], ["Si", 0.2406, 0.2522, 0.0862], ["Si", 0.9969, 0.5035, 0.0825], ["Si", 0.2536, 0.744, 0.0882], ["Si", 0.5018, 0.9955, 0.0902], ["Si", 0.7601, 0.2407, 0.0868], ["Si", 0.5019, 0.5014, 0.0919], ["Si", 0.7542, 0.7516, 0.0842], ["Ge", 0.1155, 0.372, 0.0353], ["Si", 0.3731, 0.119, 0.0522], ["Ge", 0.1234, 0.8583, 0.0432], ["Si", 0.3888, 0.623, 0.0482], ["Ge", 0.6181, 0.3651, 0.0536], ["Si", 0.8687, 0.1287, 0.0324], ["Ge", 0.6221, 0.8779, 0.0433], ["Si", 0.8719, 0.6308, 0.0356], ["Si", 0.9504, 0.2937, 0.9889], ["Ge", 0.2767, 0.9764, 0.0078], ["Si", 0.0286, 0.7274, 0.9923], ["Ge", 0.3055, 0.4608, 0.0062], ["Si", 0.4943, 0.2416, 0.0123], ["Ge", 0.6902, 0.0337, 0.9932], ["Si", 0.4817, 0.7673, 0.0021], ["Ge", 0.7217, 0.4845, 0.0031], ["O", 0.7117, 0.596, 0.6947], ["O", 0.0073, 0.6926, 0.7612], ["O", 0.7733, 0.2478, 0.7975], ["N", 0.271, 0.226, 0.4817], ["Si", 0.4036, 0.6914, 0.619], ["Si", 0.9526, 0.826, 0.9106], ["Si", 0.5999, 0.1559, 0.4927], ["O", 0.9015, 0.8589, 0.7243], ["O", 0.6697, 0.4485, 0.6324], ["O", 0.1768, 0.1181, 0.8192], ["O", 0.6608, 0.4227, 0.8259], ["Si", 0.4662, 0.0556, 0.7947], ["O", 0.6775, 0.3814, 0.7376], ["Si", 0.8873, 0.1563, 0.7915], ["O", 0.5174, 0.2557, 0.6803], ["O", 0.3971, 0.4402, 0.4604], ["O", 0.118, 0.0948, 0.8969], ["N", 0.0684, 0.5116, 0.8089], ["O", 0.8969, 0.9057, 0.4428], ["O", 0.9397, 0.0953, 0.8345], ["O", 0.8271, 0.0483, 0.7638], ["O", 0.2587, 0.7495, 0.918], ["Si", 0.3266, 0.4192, 0.7707], ["O", 0.256, 0.8276, 0.5413], ["O", 0.5968, 0.0656, 0.5315], ["O", 0.0596, 0.0436, 0.676], ["O", 0.9983, 0.2824, 0.94], ["Si", 0.5356, 0.9711, 0.7096], ["N", 0.2215, 0.5373, 0.8828], ["O", 0.5792, 0.0308, 0.666], ["N", 0.8773, 0.3873, 0.4556], ["O", 0.6148, 0.712, 0.5424], ["O", 0.0951, 0.435, 0.6127], ["O", 0.8595, 0.9305, 0.8951], ["N", 0.095, 0.9217, 0.7765], ["Si", 0.7812, 0.3559, 0.643], ["O", 0.5161, 0.2766, 0.5028], ["O", 0.733, 0.2041, 0.4788], ["N", 0.1532, 0.8288, 0.6961], ["Si", 0.4918, 0.5686, 0.943], ["O", 0.2136, 0.3403, 0.788], ["Si", 0.3638, 0.7018, 0.7979], ["Si", 0.9589, 0.3449, 0.8953], ["Si", 0.4956, 0.2418, 0.7299], ["O", 0.4185, 0.8822, 0.702], ["O", 0.9652, 0.4774, 0.5433], ["Si", 0.778, 0.4826, 0.7182], ["O", 0.5811, 0.2934, 0.8898], ["Si", 0.288, 0.6861, 0.5317], ["Si", 0.921, 0.7405, 0.5977], ["O", 0.3924, 0.8899, 0.4455], ["Si", 0.9445, 0.5925, 0.7909], ["O", 0.9875, 0.8282, 0.6324], ["O", 0.1285, 0.2747, 0.6766], ["O", 0.7496, 0.5302, 0.5145], ["Si", 0.0709, 0.1428, 0.8523], ["Si", 0.8541, 0.5858, 0.8823], ["Si", 0.9629, 0.4687, 0.5958], ["O", 0.4731, 0.1612, 0.8293], ["Si", 0.6105, 0.5636, 0.658], ["Si", 0.3651, 0.4942, 0.8658], ["O", 0.1078, 0.6258, 0.9643], ["N", 0.9742, 0.7395, 0.5494], ["O", 0.5885, 0.1624, 0.9844], ["O", 0.3954, 0.3304, 0.9898], ["O", 0.8664, 0.7051, 0.9113], ["Si", 0.2578, 0.0614, 0.9105], ["O", 0.3258, 0.7235, 0.7499], ["O", 0.746, 0.8225, 0.7915], ["Si", 0.692, 0.3817, 0.8745], ["Si", 0.2248, 0.6117, 0.9313], ["N", 0.3697, 0.0407, 0.5768], ["O", 0.0669, 0.822, 0.8795], ["O", 0.5596, 0.1621, 0.602], ["O", 0.7517, 0.7486, 0.4767], ["N", 0.4471, 0.3375, 0.7629], ["Si", 0.0781, 0.3514, 0.8062], ["O", 0.9609, 0.4929, 0.8969], ["O", 0.6536, 0.8246, 0.8686], ["O", 0.8177, 0.3074, 0.8833], ["O", 0.2074, 0.1212, 0.7387], ["N", 0.1741, 0.9724, 0.6102], ["O", 0.3711, 0.3514, 0.8614], ["O", 0.237, 0.0398, 0.9593], ["Si", 0.0339, 0.6303, 0.5232], ["Si", 0.5258, 0.0399, 0.5751], ["Si", 0.6377, 0.7711, 0.5891], ["O", 0.8739, 0.6319, 0.8345], ["Si", 0.7172, 0.9059, 0.9042], ["O", 0.7775, 0.7785, 0.6016], ["N", 0.3381, 0.5405, 0.8107], ["Si", 0.1672, 0.1367, 0.6911], ["O", 0.7257, 0.5188, 0.8922], ["O", 0.8353, 0.3846, 0.9817], ["O", 0.2874, 0.9461, 0.8796], ["Si", 0.1867, 0.586, 0.8329], ["N", 0.5601, 0.6773, 0.625], ["O", 0.5053, 0.7373, 0.8083], ["O", 0.2855, 0.4912, 0.728], ["N", 0.3288, 0.6619, 0.6659], ["N", 0.509, 0.0942, 0.7439], ["Si", 0.3505, 0.5168, 0.6835], ["O", 0.2212, 0.2383, 0.6004], ["O", 0.8554, 0.409, 0.6832], ["O", 0.094, 0.0939, 0.4461], ["N", 0.3405, 0.542, 0.9566], ["O", 0.3396, 0.9833, 0.7892], ["Si", 0.1975, 0.0272, 0.7792], ["O", 0.9899, 0.8374, 0.9596], ["Si", 0.304, 0.7812, 0.7026], ["O", 0.3234, 0.693, 0.4819], ["O", 0.5694, 0.9641, 0.811], ["O", 0.3692, 0.6354, 0.5714], ["Si", 0.787, 0.9095, 0.7509], ["O", 0.4976, 0.5078, 0.6843], ["Si", 0.6699, 0.65, 0.501], ["O", 0.528, 0.706, 0.958], ["O", 0.5415, 0.0853, 0.454], ["O", 0.5809, 0.9078, 0.588], ["Si", 0.7369, 0.3849, 0.785], ["O", 0.5693, 0.6009, 0.4682], ["O", 0.4786, 0.5549, 0.8909], ["Si", 0.1861, 0.3416, 0.6353], ["O", 0.9215, 0.5964, 0.6153], ["O", 0.367, 0.8308, 0.6143], ["Si", 0.8788, 0.48, 0.4985], ["N", 0.6548, 0.9565, 0.9453], ["O", 0.38, 0.8651, 0.9891], ["Si", 0.5987, 0.1677, 0.6502], ["O", 0.6586, 0.9034, 0.7252], ["O", 0.9921, 0.2593, 0.7768], ["O", 0.599, 0.4856, 0.9632], ["Si", 0.2868, 0.9079, 0.5818], ["N", 0.243, 0.7364, 0.831], ["N", 0.8415, 0.4971, 0.7669], ["Si", 0.4532, 0.2348, 0.8721], ["Si", 0.267, 0.1023, 0.6125], ["Si", 0.0435, 0.8295, 0.7409], ["O", 0.1739, 0.5945, 0.531], ["O", 0.3712, 0.155, 0.904], ["Si", 0.2158, 0.8194, 0.8755], ["N", 0.0546, 0.298, 0.8564], ["O", 0.8716, 0.3562, 0.6034], ["O", 0.2928, 0.1123, 0.6631], ["N", 0.9819, 0.5801, 0.476], ["Si", 0.3877, 0.3109, 0.4824], ["Si", 0.6198, 0.8303, 0.8185], ["O", 0.7361, 0.2192, 0.6523], ["O", 0.3041, 0.4195, 0.6488], ["Si", 0.0929, 0.9126, 0.6527]]}, "definitions": "The barrier for holes is the channel's valence edge less the insulator's, and that for electrons is the insulator's conduction edge less the channel's. By our own rule, the glass's valence edge passes over one filled level for every 20 anions, which in oxides usually puts it 0.2 to 0.7 eV under the highest, and with nitrogen can put it further. Its conduction edge passes over up to as many empty levels that are spread over fewer than ten atoms.", "run_times": ["r²SCAN and HSE06 on the channel's crystal in our DFT code (8 atoms): 120 s on 16 vCPUs (Intel Xeon).", "melt, quench and vibrations of the glass with PET-MAD, 6 runs (121 atoms): 1,526 to 1,768 s each on 4 vCPUs (Intel Xeon).", "r²SCAN relaxation of the glass in our DFT code, 6 runs (121 atoms): 119 to 493 s each on 16 vCPUs (AMD EPYC, Intel Xeon).", "levels of the glass in our DFT code, once with HSE06 and twice with dielectric-dependent PBE0, 6 runs (121 atoms): 172 to 542 s each on 16 vCPUs (AMD EPYC, Intel Xeon).", "melt and quench of the insulator on the channel with PET-MAD, 10 runs (238 atoms): 683 to 1,544 s each on 16 vCPUs (AMD EPYC, Intel Xeon).", "r²SCAN relaxation of the stack in our DFT code, 10 runs (238 atoms): 141 to 377 s each on 16 vCPUs (AMD EPYC, Intel Xeon)."]}